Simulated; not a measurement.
{"formula": "Tl4CaMn3F12", "space_group": "Im-3m", "property": "refractive index and optical absorption", "method": {"name": "r²SCAN+U by independent particles, moved to HSE06's gap, without excitons, local fields, phonons or spin–orbit coupling", "program": "dft", "known_error": "We have no test on magnets, and in our tests on 54 other crystals with direct gaps over 1.2 eV, it missed the refractive index measured below the gap by 3% on average."}, "notes": ["In a magnet one shift for all transitions is crude, and those within an ion's own shell, which colour many such crystals, are missing. If p, d or f levels of Tl form a band edge, spin–orbit coupling mixes them, which can brighten a weak or forbidden transition, though not one that parity forbids.", "Spin–orbit coupling, which is left out, narrows the band gap by an estimated 0.22 eV, and may move the onsets by as much.", "The onsets share the error of HSE06's gap. In our tests on 44 magnetic insulators of 3d metals, HSE06 missed the measured gap, mostly an edge of absorption, by 0.7 eV on average, and was usually too wide.", "The remaining notes are on the crystal's structure and ground state.", "In our tests on five chlorides and bromides, the gap in r²SCAN with a U was up to 1.5 eV too narrow. We have tested no fluoride, whose gap may be several eV too narrow.", "With spin–orbit coupling a gap in r²SCAN+U is usually too narrow, so it needn't be nearer the real one than the gap without.", "r²SCAN+U can choose the wrong magnetic order, or give one to a crystal that really has none."], "caution": "The crystal's structure or ground state is in some doubt; see the notes after the results.", "values": {"refractive_index_at_long_wavelengths": 1.75, "electronic_permittivity": 3.05, "refractive_index_at_589_nm": 1.77, "abbe_number": 37, "onset_of_direct_absorption_at_1_per_μm_eV": 4.75, "onset_above_band_gap_eV": 0.7, "onset_of_direct_absorption_at_10_per_μm_eV": 5.89, "direct_absorption_at_589_nm_per_μm": 0, "efficiency_of_an_ideal_solar_cell_0.5_μm_thick_by_direct_absorption_percent": 0.0}, "structure": {"cell": {"a": 8.585}, "sites": [["Tl", "8c", 0.25, 0.25, 0.25], ["Ca", "2a", 0, 0, 0], ["Mn", "6b", 0, 0.5, 0.5], ["F", "12d", 0.25, 0, 0.5], ["F", "12e", 0.2579, 0, 0]], "relaxed_in": "r²SCAN+U (U = 1.7 eV on Mn)", "starting_structure": "a calculated one from the Alexandria database"}, "ground_state": {"method": "r²SCAN+U", "program": "dft", "energy_above_hull_meV_per_atom": 12, "magnetic_order": "antiferromagnetic"}, "notes_on_the_results": {"notes": ["Every transition is moved up by 0.99 eV, which makes the least direct gap 4.20 eV, as in HSE06. The band gap in HSE06 is 4.06 eV, and without phonons nothing is absorbed between the two. The calculated cell, of 40 atoms, is nearly 8 copies of a smaller one, whose bands it folds together, so the least direct gap here may be an indirect gap of that smaller cell.", "The transition across r²SCAN+U's least direct gap is forbidden or nearly so: its Kane energy 2|p|²/m is under 0.01 eV. The first transition at that point whose mean Kane energy is 1 eV or more lies 1.61 eV higher.", "Direct absorption that is under 1 per μm, but can still matter in a thick piece, begins at the least direct gap of 4.20 eV.", "Up to 11 eV, the mean ε₂, smoothed by 0.1 eV, has peaks of 4.1 at 8.1 eV and 4.0 at 8.8 eV.", "The remaining notes are on the crystal's structure and ground state.", "The ground state's band edges weren't searched for again with spin–orbit coupling, so its gap with that may be too wide."]}, "run_times": {"this_property": ["HSE06 single point with band energies (40 atoms, 3×3×3 k-mesh, bands at 3 k-points, spin-polarised): 92 s on 32 vCPUs (Intel Xeon).", "r²SCAN+U single point with independent-particle optics (40 atoms, 54 k-points, 361 bands, k·p interpolation between the k-points, spin-polarised): 2.0 min on 16 vCPUs (Intel Xeon).", "r²SCAN+U single point with independent-particle optics (40 atoms, 54 k-points, 1 k-point for the optics, 106 empty bands, spin-polarised): 36 s on 16 vCPUs (Intel Xeon).", "Together these used 90 vCPU-minutes."]}}